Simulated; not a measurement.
{"step": "CH2NH2* → CH2NH* + H*", "face": "Rh(111)", "about": "Part of a network of reactions for the thermal atomic layer deposition of Rh on itself. The slab was cut from the crystal at rev-vdW-DF2's lattice (a = 3.811 Å), and is 6.6 Å thick, with its lowest 50% of atoms held. In rev-vdW-DF2's tests of this slab with Cl, CO and an adatom, a finer k-mesh than the energies' moved an energy of adsorption by up to 0.01 eV (0.6%), a wider cell (where the site was the same) by 0.04 eV (2.1%), and more held layers by 0.06 eV (3.0%), where the percentages are of those energies' mean size. The clean slab has no moment in rev-vdW-DF2, but r²SCAN+rVV10 has a magnetic state that is 3 meV an atom lower, which isn't used.", "method": "Plane-wave PAW DFT in our DFT code. rev-vdW-DF2 made the structures and vibrations, from starts that learned potentials proposed, and r²SCAN+rVV10, optB88-vdW and RPBE are single points on those structures. optB88-vdW is close kin to rev-vdW-DF2, so their agreement shows little, and RPBE has no dispersion, so it binds large fragments too weakly. A star marks what is adsorbed. Each fragment is alone in its cell on a clean face, where a film that grows is crowded and rough. Energies are electronic, with no zero-point energy unless they say so. The slab is Rh64, with its lowest 32 atoms held, in a cell of 1.01 nm² by 22.5 Å, with a dipole correction. Its k-mesh is 2×2 shifted for structures and 3×3 shifted for energies, which are extrapolated from a Gaussian smearing of 0.2 eV. Each energy had a search for lower electronic states. rev-vdW-DF2's also tested for a magnet, and the other methods have spin only where it found one. Wavenumbers are with the slab held still, so by the reduced mass the stretch of a bond to one of its atoms is too low, by up to about half where that atom is much the lighter. Reactants and products are each at their lowest found, and apart, from runs that aren't among those timed here. Atoms count as bonded within 1.22 times the sum of their covalent radii plus 0.1 Å, and hollows of different stacking aren't told apart.", "search": "The learned potential PET-MAD began 18 scans and 40 guesses with the bonds half made, and refined the lowest, which it also tried at 24 other places. Another learned potential climbed from 32 copies of the lowest tops. DFT tried 4 of the lowest paths, and a lower one may exist. Moves between sites and conformers are taken to be faster than the step. One calculator jumped between all these structures, which is the likely cause of any warning on its trajectory's energy.", "known_errors": ["Against 15 barriers of small molecules on Ru, Rh, Ir and NiAl, derived from measurements (three are those of functionals that match molecular beams, one of them RPBE), the mean absolute error was 0.41 eV (46% of the mean size) in rev-vdW-DF2, 0.50 (55%) in r²SCAN+rVV10, 0.35 (39%) in optB88-vdW and 0.16 (18%) in RPBE. On average rev-vdW-DF2 put the 7 from the gas 0.56 eV (77%) too low, the 5 splittings on the surface 0.29 eV (31%) too low and the 3 recombinations 0.28 eV (22%) too high. In rev-vdW-DF2, 29 differences between them of over 0.2 eV (0.87 on average) were 58% off, and 86% had the right sign. So rev-vdW-DF2 missed our pass mark (0.2 eV and 25%, with differences under 50% off and 85% right in sign). RPBE met it. Trends between faces are barely tested. No measured case had a halogen, a precursor or a large ligand, or was on Mo or a silicide.", "A random 162 steps were searched again on PET-MAD alone, about three times as hard and from another seed. In rev-vdW-DF2 its top was over 0.1 eV lower (about 14% of a typical barrier) in 24, and that much higher in 11. Only 10 of the lower ones were converged saddles that lead to the products, and those were at most 0.5 eV lower.", "As a test of the program alone, VASP made r²SCAN+rVV10 single points on the same structures for 1099 steps of smaller fragments without spin. Its barriers differed from our DFT code's by a mean 0.004 eV (0.6% of their mean size), and by at most 0.03."], "outcome": "The top is a saddle that was converged on DFT's forces, with a negative curvature along its mode. DFT relaxations from its two sides gave the structures before and after it. Those could stop at 0.05 eV/Å, so either may be a shelf and no true minimum.", "top_above_the_reactants_eV": {"rev-vdW-DF2": 1.27, "r²SCAN+rVV10": 1.28, "optB88-vdW": 1.33, "RPBE": 1.41, "range": "0.14 eV, 11% of their mean size (0.06 eV without RPBE)"}, "reaction_energy_eV": {"rev-vdW-DF2": 0.05, "r²SCAN+rVV10": -0.01, "optB88-vdW": 0.13, "RPBE": 0.2, "range": "0.21 eV, of values near zero (0.14 eV without RPBE)", "signs": "too near zero to tell"}, "rates": {"about": "By transition-state theory, at kT/h over the highest in free energy of the top and the two sides, with no tunnelling, diffusion or count of equivalent paths. Where two fragments meet, a constant is per site, and is to be multiplied by both coverages. The adsorbate's atoms vibrate harmonically on a rigid slab, with imaginary modes and those under 50 cm⁻¹ raised to that, which understates the entropy of what is loosely bound.", "°C": [200, 300, 400], "forward": {"rev-vdW-DF2_zero_point_change_to_the_top_eV": -0.19, "rev-vdW-DF2_prefactor_over_the_top_at_300_°C_per_s": "4.0e+12", "log10_rate_constant_per_s": {"rev-vdW-DF2": [1.1, 3.2, 4.6], "r²SCAN+rVV10": [0.9, 3.0, 4.5], "optB88-vdW": [0.4, 2.6, 4.1], "RPBE": [-0.4, 1.9, 3.5], "range": [1.5, 1.3, 1.1], "range_without_RPBE": [0.7, 0.6, 0.5]}}, "backward": {"rev-vdW-DF2_zero_point_change_to_the_top_eV": -0.01, "rev-vdW-DF2_prefactor_over_the_top_at_300_°C_per_s": "1.4e+13", "log10_rate_constant_per_s": {"rev-vdW-DF2": [0.2, 2.5, 4.2], "r²SCAN+rVV10": [-0.6, 1.8, 3.6], "optB88-vdW": [0.3, 2.6, 4.2], "RPBE": [0.3, 2.6, 4.2], "range": [0.9, 0.8, 0.6], "range_without_RPBE": [0.9, 0.8, 0.6]}}}, "in_rev-vdW-DF2": {"apart": {"CH2NH2*": "C to 1 Rh; N to 1 Rh", "CH2NH*": "C to 1 Rh; N to 2 Rh", "H*": "H to 3 Rh"}, "along_the_path": {"before": {"eV_against_the_top_on_the_structures_mesh": -1.23, "parting_N4–H6_Å": 1.02, "bonded": "C to 1 Rh; N to 1 Rh"}, "top": {"eV_against_the_top_on_the_structures_mesh": 0.0, "parting_N4–H6_Å": 1.43, "bonded": "C to 1 Rh; N to 2 Rh; H to 1 Rh"}, "after": {"eV_against_the_top_on_the_structures_mesh": -1.21, "parting_N4–H6_Å": 3.01, "bonded": "C to 1 Rh; N to 2 Rh; H to 3 Rh"}}, "at_the_top": {"bonds_to_the_slab_Å": {"C1–Rh(s)": [2.07], "N4–Rh(s)": [2.15, 2.15], "H6–Rh(s)": [1.65]}, "own_bonds_Å": {"C1–H2": 1.1, "C1–H3": 1.1, "C1–N4": 1.46, "N4–H5": 1.03}, "bader_charge_e": -0.12, "bader_charges_e": {"C1": 0.2, "H2": 0.04, "H3": 0.03, "N4": -0.93, "H5": 0.39, "H6": 0.14}, "work_function_eV": {"clean": 5.43, "with_it": 4.69}, "d_band_centre_of_the_bonded_atoms_when_clean_eV": -1.77, "largest_move_of_a_slab_atom_Å": 0.14, "wavenumbers_cm-1": "1149i 172 215 242 443 503 550 631 833 966 1023 1112 1185 1394 1783 2931 3006 3311", "structure_Å": "C1 0.00 0.00 2.03; H2 0.94 -0.27 2.54; H3 -0.89 -0.36 2.56; N4 -0.04 1.43 1.75; H5 0.24 2.08 2.50; H6 -1.41 1.83 1.77; Rh(s) -0.04 -0.68 0.08; Rh(s) -1.42 1.74 0.12; Rh(s) 1.28 1.71 0.08"}}, "run_times": ["a search for a fragment's poses with the learned potential PET-MAD (70 atoms): 210 s on 16 vCPUs (AMD EPYC).", "a search for a step's saddles with the learned potential PET-MAD (70 atoms): 668 s on 16 vCPUs (AMD EPYC).", "rev-vdW-DF2 search for a saddle and its ends in our DFT code, with the learned potential PET-MAD choosing the steps, 2 runs (70 atoms): 349 to 1,011 s each on 16 vCPUs (AMD EPYC).", "rev-vdW-DF2 relaxation of a slab in our DFT code (64 atoms): 27 s on 16 vCPUs (AMD EPYC).", "rev-vdW-DF2 single point on a slab in our DFT code, with a search for lower electronic states, 3 runs (64 to 70 atoms): 21 to 300 s each on 16 vCPUs (AMD EPYC).", "r²SCAN+rVV10 single point on a slab in our DFT code, with a search for lower electronic states, 2 runs (64 to 70 atoms): 103 to 214 s each on 16 vCPUs (AMD EPYC).", "optB88-vdW single point on a slab in our DFT code, with a search for lower electronic states, 2 runs (64 to 70 atoms): 43 to 65 s each on 16 vCPUs (AMD EPYC).", "RPBE single point on a slab in our DFT code, with a search for lower electronic states, 2 runs (64 to 70 atoms): 26 to 47 s each on 16 vCPUs (AMD EPYC).", "searches for saddles and their ends with a learned potential, and not DFT (70 atoms): 14 s on one shared H100.", "rev-vdW-DF2 force constants of an adsorbate by finite differences in our DFT code (70 atoms): 702 s on 16 vCPUs (AMD EPYC)."]}